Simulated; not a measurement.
{"formula": "YCrO4", "space_group": "I4_122", "property": "Raman spectrum", "method": {"name": "harmonic modes at Γ, from force constants by displacements in r²SCAN+U", "program": "The DFT code, with our own scripts for the modes and their symmetries", "known_error": "In our tests on 11 magnets with a gap, ten of them with a U, half of 62 measured Raman lines were met within 1.2%, and nine in ten within 3.8%."}, "notes": ["Only a few kinds of bond are examined in naming a mode's motion, so it may also stretch others.", "Scattering by magnons is left out.", "The remaining notes are on the crystal's structure and ground state.", "r²SCAN+U can choose the wrong magnetic order, or give one to a crystal that really has none.", "With a U, an order of the d orbitals can distort a crystal far more than it really does."], "structure": {"cell": {"a": 7.114, "c": 6.245}, "sites": [["Y", "4a", 0, 0, 0], ["Cr", "4b", 0, 0, 0.5], ["O", "16g", 0.0049, 0.6829, 0.9237]], "relaxed_in": "r²SCAN+U (U = 1 eV on Cr)", "starting_structure": "a measured one from the Crystallography Open Database"}, "values": {"lines_allowed_by_symmetry": 20, "strongest_line_cm-1": null, "strongest_line_percent_of_area": null, "strongest_line_efficiency_1e-9_per_cm_per_sr": null, "total_efficiency_1e-9_per_cm_per_sr": null, "lines": [{"frequency_cm-1": 88, "symmetry": "B1", "kinetic_energy_and_motion": "O 100%; turns CrO₄ groups"}, {"frequency_cm-1": 133, "symmetry": "E", "kinetic_energy_and_motion": "Y 39%, Cr 32%, O 29%"}, {"frequency_cm-1": 157, "symmetry": "B1", "kinetic_energy_and_motion": "Y 82%"}, {"frequency_cm-1": 164, "symmetry": "E", "kinetic_energy_and_motion": "O 66%, Y 33%; turns CrO₄ groups"}, {"frequency_cm-1": 199, "symmetry": "E", "kinetic_energy_and_motion": "Y 43%, O 35%, Cr 22%"}, {"frequency_cm-1": 241, "symmetry": "B2", "kinetic_energy_and_motion": "O 100%; bends CrO₄ groups"}, {"frequency_cm-1": 256, "symmetry": "E", "kinetic_energy_and_motion": "O 45%, Cr 28%, Y 26%; stretches Y–O"}, {"frequency_cm-1": 266, "symmetry": "B1", "kinetic_energy_and_motion": "O 47%, Cr 37%, Y 16%; shifts CrO₄ groups"}, {"frequency_cm-1": 275, "symmetry": "E", "kinetic_energy_and_motion": "O 87%; stretches Y–O"}, {"frequency_cm-1": 303, "symmetry": "E", "kinetic_energy_and_motion": "O 76%, Cr 21%"}, {"frequency_cm-1": 318, "symmetry": "A1", "kinetic_energy_and_motion": "O 100%; bends CrO₄ groups"}, {"frequency_cm-1": 378, "symmetry": "A1", "kinetic_energy_and_motion": "O 100%; bends CrO₄ groups"}, {"frequency_cm-1": 384, "symmetry": "E", "kinetic_energy_and_motion": "O 87%; bends CrO₄ groups"}, {"frequency_cm-1": 429, "symmetry": "B1", "kinetic_energy_and_motion": "O 74%, Cr 25%; bends CrO₄ groups"}, {"frequency_cm-1": 441, "symmetry": "B2", "kinetic_energy_and_motion": "O 100%; bends CrO₄ groups"}, {"frequency_cm-1": 764, "symmetry": "E", "kinetic_energy_and_motion": "O 74%, Cr 26%; stretches Cr–O antisymmetrically"}, {"frequency_cm-1": 794, "symmetry": "B2", "kinetic_energy_and_motion": "O 100%; stretches Cr–O symmetrically"}, {"frequency_cm-1": 808, "symmetry": "B1", "kinetic_energy_and_motion": "O 75%, Cr 25%; stretches Cr–O antisymmetrically"}, {"frequency_cm-1": 860, "symmetry": "E", "kinetic_energy_and_motion": "O 70%, Cr 30%; stretches Cr–O antisymmetrically"}, {"frequency_cm-1": 895, "symmetry": "A1", "kinetic_energy_and_motion": "O 100%; stretches Cr–O symmetrically"}], "optical_modes_by_where_symmetry_allows_them": {"Raman": "3A1 + 5B1 + 3B2", "infrared": "4A2", "Raman and infrared": "9E"}}, "measured": ["The measured highest Raman-active phonon that isn't an LO mode is 863 cm⁻¹, by Raman scattering, on a powder (Errandonea et al., arXiv:1201.5249, 2012).", "A measured frequency includes anharmonicity, which a harmonic one leaves out, and a mode that the measurement doesn't see can lie higher."], "ground_state": {"method": "r²SCAN+U", "program": "dft", "energy_above_hull_meV_per_atom": 0, "magnetic_order": "ferromagnetic"}, "notes_on_the_results": {"notes": ["The lines' areas aren't calculated. The DFT code gives a magnet's only in a GGA, and in PBEsol without a U this one has no gap, or almost none.", "A separate calculation of its harmonic spectrum, by frozen waves, found no imaginary mode at its own wavevectors.", "The remaining notes are on the crystal's structure and ground state.", "The crystal's structure is within 0.1 Å of space group I4_1/amd.", "The crystal's relaxation began in space group I4_1/amd with 12 atoms in the primitive cell, and didn't keep that symmetry.", "In our tests on oxides of tetravalent or pentavalent Cr, so narrow a gap in r²SCAN with a U was typically a quarter of HSE06's. So it may be several times too narrow, though the only one that we could set against measurement was too wide."]}, "run_times": {"this_property": ["r²SCAN+U finite-difference Γ-point phonons with their ground state (12 atoms, 256 k-points, spin-polarised): 3.7 min on 16 vCPUs (AMD EPYC).", "PBEsol single point (12 atoms, 4×4×4 k-mesh, spin-polarised): 8 s on 4 vCPUs (AMD EPYC).", "Together these used 60 vCPU-minutes."]}}